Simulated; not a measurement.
{"film": "amorphous In–Ga–Zn oxide (In:Ga:Zn = 4:2:3)", "defect": "one added O", "series": "Added O atoms in amorphous In–Ga–Zn oxide (In:Ga:Zn = 4:2:3), from site to site", "method": "Plane-wave PAW DFT in our DFT code, at the one k-point (¼, ¼, ¼) and at the film's own fixed lattice. r²SCAN found the structures, with the middle of a smooth cutoff at 330 eV in the searches and then at 540 eV. HSE06, DD-PBE0 and HISS are single points at those structures, at 510 eV. DD-PBE0 has 1/ε∞ = 0.267 of exact exchange, by the film's calculated ε∞, and HISS is a double range-separated hybrid. An even number of electrons was relaxed without spin, and then tested for a lower magnetic state in r²SCAN, but in the hybrids only at a peroxide's saddles with a narrow gap. \"HSE06, relaxed\" is no single point, but has each structure converged again in HSE06. At each charge DFT relaxed starting structures about the site. Where a first round of those gave a form of the wanted sort, with an even number of electrons, a learned potential proposed more. The lowest form of that sort was taken, which needn't be the lowest in the cell. Where hops were searched, it then settled, step by step, into any lower minimum that it reaches with its charge kept, either over less than 0.2 eV or, if that minimum is no hop away, by a way no higher than its lowest hop. The film wasn't annealed about it. At −2 the added O is an oxide ion like the rest, and is taken to be the one that is left over when all O are matched to the perfect film's sites by the least movement. At 0 two O are bonded, as a peroxide. The first starts lay within about 3.5 Å of the chosen O, and were followed wherever they relaxed to. The charge −1, which has one hole within 4.2 Å of the added O, was searched from their forms. A single hole counts as trapped if two atoms have at least 0.45 of its spin in r²SCAN, by Hirshfeld's moments. r²SCAN tends to spread a hole, and to distort the film too little about it. It may find none where a hybrid would, and the hybrids' single points may bind one too weakly. That, or a missed form, would make the correlation energy U too low. So a hole was also relaxed in HSE06 directly, with the metals pushed back from one O near the defect, and the spin set there. It began from r²SCAN's lowest minimum, or from the form with no hole, and r²SCAN's starts may include its result. In \"HSE06, relaxed\", levels and comparisons between sites take the lower of the two forms, unless that hole went over 4.2 Å away. Where it's over 0.1 eV the lower, those comparisons leave out the other methods' values that involve this charge, as a film's means always do. They leave out those values in every method where HSE06's hole didn't stay at the defect, and r²SCAN's lies over 0.2 eV above one that spread or went elsewhere. A formation energy has the Fermi level at the same method's conduction edge, counts O from ½O₂ at rest, and has Kumagai and Oba's correction for a charge's images. A level (q/q′) is the Fermi level at which those charges' lowest forms tie. Unless they say otherwise, levels are counted from the same method's conduction edge in the perfect cell, with its atoms at rest, so a positive one is in the band. The valence edge is that cell's highest filled level, and a level under it means that the holes would rather be in the band. Two charges' forms may lie at different places, and what is calculated from both then includes the energy of that move. The edges are from a 2×2×2 mesh through Γ. Electrons that spread over more than a quarter of the atoms are the band's, and give no value. Atoms' charges and spins, lengths and harmonic wavenumbers are r²SCAN's, the last with all but the defect's own atoms held. A free energy adds the ideal gases, those atoms' modes and an O₂'s spin states, less the chosen O's three modes for each O of the film that those atoms include or replace, and no other change in the film's vibrations or edges. To see whether the glass itself had relaxed, each of r²SCAN's forms was undone and relaxed, which can miss a gain. A form one hop away wasn't, and may include one. It's the end of a hop that was recorded, and others may end lower. In, Ga and Zn count as bonded to O, F or N within 2.65, 2.35 and 2.5 Å, and to Cl within 0.35 more. Two anions are bonded within 2.1 Å, or 2.3 with Cl. A metal's count of O leaves out an added O₂. Its bond to O is broken or made if it passes that length by 0.15 Å on both sides. Coordinates are in Å from the middle of the defect's anions, or from the O that has most of a lone hole, as are a form's distances to the chosen site and to other forms. The film's change leaves out any atom that is added or taken out, with its bonds.", "film's_making": "The film is modelled by 6 cubic, periodic and stoichiometric cells of 168 atoms, with no surface and no hydrogen of their own. A learned potential cooled each from a melt, at 10 K/ps from 1,900 to 700 K, at no pressure. 2 more of this film's cells were dropped for beginning to crystallise. r²SCAN relaxed the cells to zero pressure, though a cube keeps a shear stress of about 1 GPa, and aged them: it put a vacancy (neutral, and +2) or a proton at each O, or a hydride beside each metal atom, relaxed, undid that and relaxed again, and kept any form that was over 0.04 eV lower with no O–O or metal–metal bond. A wider search can still find lower ones. A sputtered or ALD film isn't made so, and its structure may differ.", "known_errors": "At 30 sites of ten such defects in three compositions, r²SCAN's search was repeated with up to twice the starts and other random shakes. Of their 55 forms, 51 kept their energy within 0.05 eV. The other four differed by 0.3 to 0.5 eV (20 to 35% of r²SCAN's mean gap), two each way, so a search can miss a lower form. In cells four times as large, relaxed again in r²SCAN at the lower cutoff and with no new search, 55 formation energies moved by 0.13 eV, and 39 levels by 0.12 (root mean squares; both about 9% of that gap). Those of charged added O, of two holes and of two trapped electrons moved by up to 0.5. At the same structures, 16 r²SCAN levels differed in VASP by 0.04 eV, and 47 formation energies by 0.08 (root mean squares; 3 and 6% of that gap). From each method's conduction edge, 27 two-electron levels of added O, and of N, F or Cl in an O's place, lay on average 0.60 eV higher in r²SCAN than in the RPA with G₀W₀'s edge, and 0.42 higher in HSE06 (20 and 14% of G₀W₀'s gap). DD-PBE0's and HISS's differed from the RPA's by 2 and 4% of it (root mean squares).", "lab_check": "No energy or level of this defect in an amorphous film was compared with a measurement, so those and their trends with composition are unchecked. We found no sound measured energy of a peroxide of In, Ga or Zn. In crystals, the enthalpies of making Li₂O₂, SrO₂ and BaO₂ from their metals' oxides and O₂ were compared with measured ones, at 298 K and with r²SCAN's harmonic modes. HSE06's were too high by 0.29 eV for each added O (a root mean square; 49% of their size), which misses our bar of 0.2 eV, DD-PBE0's by 49%, HISS's by 41% and r²SCAN's by 27%. HSE06's changes between metals were off by 17% of the measured changes, within our bar of 50%. HSE06's gap of amorphous InGaZnO₄ is 21% under measured ones, and DD-PBE0's and HISS's are 8 to 9% over.", "cell": {"atoms": "In32 Ga16 Zn24 O96", "side_Å": 12.83, "film's_density_g/cm³": 6.04}, "site": "cell 1, site 121, an O that was chosen at random, apart from its cell's others", "cell's_gap_eV": {"r²SCAN": 1.17, "HSE06": 2.24, "DD-PBE0": 3.1, "HISS": 3.19, "HSE06, relaxed": 2.29}, "calculated_static_permittivity_in_the_correction": 13.1, "charges": [{"charge": "0", "starting_structures": "48", "it_is": "a peroxide ion", "bonds": ["O–O at 1.467 Å"], "its_anions": [{"atom": "O", "its_metals_(and_how_many_O_each_has)": "Ga at 1.96 Å (5 O), Zn at 2.07 Å (4 O)", "Bader_charge_e": -0.72}, {"atom": "O", "its_metals_(and_how_many_O_each_has)": "Zn at 2.19 Å (5 O), In at 2.29 Å (6 O), In at 2.37 Å (5 O)", "Bader_charge_e": -0.7}], "from_the_chosen_site_Å": 3.14, "film's_change": {"furthest_move": "Zn by 0.72 Å", "move_over_0.5_Å": "1 Zn, 1 O and 1 In", "bonds_broken": "1 In–O and 1 Zn–O", "bonds_made": "1 In–O and 2 Zn–O"}, "atoms_within_3.5_Å_xyz": "O -0.50 -0.53 0.10; O 0.50 0.53 -0.10; Ga 0.05 -1.43 1.75; Zn -0.88 -1.41 -1.73; Zn 0.97 0.94 -2.20; In -0.34 2.61 0.35; O 1.69 -1.91 0.91; In 2.72 -0.15 0.36; O 0.23 0.06 2.89; O 0.13 2.66 -1.76; O 0.18 -0.71 -3.14; O 1.74 2.69 0.74; O -1.64 -2.38 1.57; O -3.16 0.33 1.07; Ga -2.98 -1.44 0.61; O 2.94 0.92 -1.36; O -2.37 -2.22 -0.95; O 0.60 -2.93 -1.77", "its_own_atoms'_wavenumbers_cm⁻¹": [912, 471, 383, 317, 275, 272], "formation_energy_eV": {"r²SCAN": 0.64, "HSE06": 0.78, "DD-PBE0": 0.77, "HISS": 0.7, "HSE06, relaxed": 0.77}, "to_add_for_a_free_energy_eV": {"against": "0.2 bar of O₂"}}, {"charge": "−1", "starting_structures": "16, of which 3 trapped their charge on other atoms and 2 spread the hole over many atoms", "its_anions": [{"atom": "O", "its_metals_(and_how_many_O_each_has)": "Zn at 2.00 Å (4 O), Zn at 2.01 Å (5 O), In at 2.12 Å (6 O)", "Bader_charge_e": -1.11, "spin": 0.32}], "atoms_with_at_least_0.1_of_the_hole's_spin": [{"atom": "O", "its_metals_(and_how_many_O_each_has)": "Zn at 2.00 Å (4 O), Zn at 2.01 Å (5 O), In at 2.12 Å (6 O)", "Bader_charge_e": -1.11, "spin": 0.32, "is_the_defect's_own_atom": true}, {"atom": "O", "its_metals_(and_how_many_O_each_has)": "Zn at 1.90 Å (5 O), Zn at 1.91 Å (4 O), Zn at 1.96 Å (4 O), Zn at 2.01 Å (5 O)", "Bader_charge_e": -1.21, "spin": 0.13, "from_the_first_Å": 2.55, "is_the_defect's_own_atom": false}, {"atom": "Zn", "Bader_charge_e": 1.43, "spin": 0.12, "from_the_first_Å": 2.01, "is_the_defect's_own_atom": false}, {"atom": "O", "its_metals_(and_how_many_O_each_has)": "Zn at 1.88 Å (5 O), Zn at 1.95 Å (4 O), In at 2.17 Å (6 O), In at 2.32 Å (6 O)", "Bader_charge_e": -1.24, "spin": 0.11, "from_the_first_Å": 2.89, "is_the_defect's_own_atom": false}], "from_the_chosen_site_Å": 6.72, "film's_change": {"furthest_move": "O by 0.89 Å", "move_over_0.5_Å": "3 O and 2 Zn", "bonds_broken": "1 In–O and 2 Zn–O", "bonds_made": "2 In–O and 1 Zn–O"}, "atoms_within_3.5_Å_xyz": "O 0.00 0.00 0.00; Zn 1.37 -0.05 1.46; Zn -1.94 0.46 0.27; In 0.99 0.40 -1.83; O -1.85 -1.05 1.42; O 2.39 0.96 -0.15; O -2.10 1.53 -1.27; O 1.47 -1.67 -2.05; Zn -1.10 -2.73 0.92; O -1.82 1.69 1.89; O -2.35 -1.43 -1.51; O 0.43 0.57 3.15; O 2.19 -1.89 1.47; In -0.56 -2.24 -2.30; O 0.71 2.52 -2.00; Zn -0.93 3.07 -1.04; O -0.55 -0.27 -3.32; Zn -1.54 -0.01 3.12", "formation_energy_eV": {"r²SCAN": 0.46, "HSE06": 1.02, "DD-PBE0": 0.69, "HISS": 0.73, "HSE06, relaxed": 0.78}, "of_which_the_images'_correction_in_r²SCAN_eV": 0.07, "the_hole_as_it_relaxed_in_HSE06_directly,_with_that_method's_lengths_and_spins": {"its_anions": [{"atom": "O", "its_metals_(and_how_many_O_each_has)": "Zn at 2.04 Å (5 O), In at 2.16 Å (6 O), Zn at 2.45 Å (5 O)", "spin": 0.73}], "atoms_with_at_least_0.1_of_the_hole's_spin": [{"atom": "O", "its_metals_(and_how_many_O_each_has)": "Zn at 2.04 Å (5 O), In at 2.16 Å (6 O), Zn at 2.45 Å (5 O)", "spin": 0.73, "is_the_defect's_own_atom": true}, {"atom": "O", "its_metals_(and_how_many_O_each_has)": "Zn at 1.99 Å (4 O), In at 2.19 Å (6 O), In at 2.24 Å (6 O), Zn at 2.28 Å (5 O)", "spin": 0.17, "from_the_first_Å": 2.36, "is_the_defect's_own_atom": false}], "from_the_chosen_site_Å": 6.91, "from_the_other_charges'_forms_Å": {"0": 8.4, "−2": 1.3}, "film's_change": {"furthest_move": "O by 0.87 Å", "move_over_0.5_Å": "3 O", "bonds_broken": "1 In–O", "bonds_made": "2 In–O"}, "formation_energy_eV": {"HSE06, relaxed": 0.78}}}, {"charge": "−2", "starting_structures": "48", "it_is": "an oxide ion", "its_anions": [{"atom": "O", "its_metals_(and_how_many_O_each_has)": "Zn at 2.02 Å (4 O), Zn at 2.03 Å (4 O), In at 2.22 Å (7 O), In at 2.26 Å (6 O)", "Bader_charge_e": -1.28}], "from_the_chosen_site_Å": 7.83, "film's_change": {"furthest_move": "O by 1.15 Å", "move_over_0.5_Å": "2 O and 1 Zn", "bonds_broken": "1 Zn–O", "bonds_made": "1 In–O and 1 Zn–O"}, "atoms_within_3.5_Å_xyz": "O 0.00 0.00 0.00; Zn -1.29 -1.33 0.79; Zn 0.96 0.93 1.53; In 0.16 1.41 -1.71; In 1.68 -1.43 -0.47; O 0.88 -0.56 -2.37; O 1.87 -0.87 1.61; O 1.70 2.09 -0.13; O -0.85 -2.53 -0.71; O -2.48 0.06 1.34; In -1.11 -1.27 -2.44; O -1.97 2.15 -1.27; Zn -2.83 1.61 0.31; O -2.91 -0.51 -1.67; O -0.14 1.63 3.07", "its_own_atoms'_wavenumbers_cm⁻¹": [478, 431, 363], "highest_filled_Kohn–Sham_level,_where_it's_over_the_valence_edge_and_lies_at_the_defect,_from_the_conduction_edge_eV": {"HISS": -2.66}, "formation_energy_eV": {"r²SCAN": -0.13, "HSE06": -0.13, "DD-PBE0": -0.87, "HISS": -0.97, "HSE06, relaxed": -0.18}, "of_which_the_images'_correction_in_r²SCAN_eV": 0.37, "to_add_for_a_free_energy_eV": {"against": "0.2 bar of O₂", "100 °C": 0.39}}], "between_the_charges'_forms_in_r²SCAN_Å": {"0 and −1": 8.1, "0 and −2": 7.6, "−1 and −2": 1.3}, "levels_from_the_conduction_edge_eV": {"(0/−2)": {"r²SCAN": -0.39, "HSE06": -0.46, "DD-PBE0": -0.82, "HISS": -0.84, "HSE06, relaxed": -0.47}, "(0/−1)": {"r²SCAN": -0.18, "HSE06": 0.24, "DD-PBE0": -0.08, "HISS": 0.03, "HSE06, relaxed": 0.02}, "(−1/−2)": {"r²SCAN": -0.59, "HSE06": -1.16, "DD-PBE0": -1.56, "HISS": -1.7, "HSE06, relaxed": -0.96}}, "those_levels_over_the_valence_edge_eV": {"(0/−2)": {"r²SCAN": 0.78, "HSE06": 1.78, "DD-PBE0": 2.28, "HISS": 2.35, "HSE06, relaxed": 1.82}, "(0/−1)": {"r²SCAN": 0.99, "HSE06": 2.48, "DD-PBE0": 3.02, "HISS": 3.22, "HSE06, relaxed": 2.31}, "(−1/−2)": {"r²SCAN": 0.58, "HSE06": 1.08, "DD-PBE0": 1.53, "HISS": 1.49, "HSE06, relaxed": 1.33}}, "correlation_energy_U,_the_second_electron's_level_less_the_first's_eV": {"r²SCAN": -0.4, "HSE06": -1.4, "DD-PBE0": -1.49, "HISS": -1.73, "HSE06, relaxed": -0.98}, "stablest_of_these_charges_at_the_conduction_edge,_before_any_hop": {"r²SCAN": "−2", "HSE06": "−2", "DD-PBE0": "−2", "HISS": "−2", "HSE06, relaxed": "−2"}, "those_methods_agree_on_it": true, "notes": ["At charge −2, this is the form into which it settled while its hops were searched, 0.09 eV under the first search's lowest in r²SCAN."], "note_on_the_runs": "A run of rough relaxations has up to four, with the time of all and the steps of the longest.", "run_times": ["rough r²SCAN relaxations of a search, in our DFT code, 48 runs (168 to 169 atoms): 123 to 2,066 s each on 4 vCPUs (AMD EPYC, AMD EPYC 9755, Intel Xeon).", "relaxations with a learned potential, and not DFT, 2 runs (169 atoms): 7 to 8 s each on one shared H100.", "r²SCAN relaxation and single point, in our DFT code, 7 runs (168 to 169 atoms): 247 to 545 s each on 8 vCPUs (AMD EPYC 9755, Intel Xeon).", "single points in HSE06, DD-PBE0, HISS, with the search for lower states, in our DFT code, 5 runs (169 atoms): 40 to 128 s each on one H100.", "HSE06 relaxation and single point, in our DFT code, 7 runs (169 atoms): 24 to 60 s each on one H100.", "r²SCAN force constants by finite differences, in our DFT code, 4 runs (168 to 169 atoms): 199 to 1,198 s each on 8 vCPUs (AMD EPYC, AMD EPYC 9755, Intel Xeon).", "the molecule O₂ in each method, in our DFT code (2 atoms): 291 s on 8 vCPUs (AMD EPYC).", "rough r²SCAN relaxations of a search, in our DFT code (168 atoms): 52 s on 8 vCPUs (AMD EPYC).", "r²SCAN relaxation and single point, in our DFT code (168 atoms): 16 s on one H200.", "single points in HSE06, DD-PBE0, HISS, with the search for lower states, in our DFT code (168 atoms): 43 s on one H200.", "HSE06 relaxation and single point, in our DFT code (168 atoms): 34 s on one H200.", "single points in r²SCAN, HSE06, DD-PBE0, HISS, with the search for lower states, in our DFT code (168 atoms): 123 s on one H200.", "single points in HSE06, with the search for lower states, in our DFT code (168 atoms): 40 s on one H200."]}